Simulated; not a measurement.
{"formula": "W2B", "space_group": "I4/mcm", "property": "shifts of the vibrations at Γ with pressure", "method": {"name": "harmonic modes at Γ, from force constants by perturbation theory in r²SCAN, in cells with 2% less and more volume, with the shape and atoms relaxed", "program": "The DFT code, with our own scripts for the modes and their slopes", "known_error": "In our only test on a metal, Sb, the slope was nearly twice the measured one, while in 14 insulators without moments, half of 62 measured slopes, all under 10 cm⁻¹ per GPa, were met within 0.4."}, "notes": ["A Grüneisen parameter is −d ln ν/d ln V, and a slope is that times the frequency over the bulk modulus, both at zero pressure and 0 K.", "A line whose frequency is imaginary or zero is given no shift.", "In our tests, two codes' Grüneisen parameters differed by up to 0.15 for lines above 170 cm⁻¹, and mostly by up to 0.4 for those from 90 to 150, and none under 90 was compared. For a line near 90 cm⁻¹ that pressure softens fast, they were −5.9 and −4.4.", "A negative frequency is an imaginary one.", "The k-points can move a metal's low modes far: in our tests a denser mesh raised one by half in one metal, and made a large imaginary one real in another.", "The values leave out spin–orbit coupling."], "caution": "Some of these results are doubtful; see the notes after them.", "structure": {"cell": {"a": 5.561, "c": 4.758}, "sites": [["W", "8h", 0.1699, 0.6699, 0], ["B", "4a", 0, 0, 0.25]], "relaxed_in": "r²SCAN", "starting_structure": "a measured one from the Crystallography Open Database"}, "values": {"highest_mode_slope_cm-1_per_GPa": null, "highest_mode_gruneisen_parameter": null, "least_gruneisen_parameter_of_modes_from_50_cm-1": null, "modes": [{"frequency_cm-1": -83, "symmetry": "A2g", "allowed_in": "neither Raman nor infrared", "gruneisen_parameter": null, "slope_cm-1_per_GPa": null, "kinetic_energy_and_motion": "W 73%, B 27%"}, {"frequency_cm-1": 167, "symmetry": "Eu", "allowed_in": "infrared", "gruneisen_parameter": null, "slope_cm-1_per_GPa": null, "kinetic_energy_and_motion": "W 99%"}, {"frequency_cm-1": 179, "symmetry": "B1u", "allowed_in": "neither Raman nor infrared", "gruneisen_parameter": null, "slope_cm-1_per_GPa": null, "kinetic_energy_and_motion": "W 100%"}, {"frequency_cm-1": 184, "symmetry": "Eg", "allowed_in": "Raman", "gruneisen_parameter": null, "slope_cm-1_per_GPa": null, "kinetic_energy_and_motion": "W 98%"}, {"frequency_cm-1": 191, "symmetry": "B1g", "allowed_in": "Raman", "gruneisen_parameter": null, "slope_cm-1_per_GPa": null, "kinetic_energy_and_motion": "W 100%"}, {"frequency_cm-1": 197, "symmetry": "A1g", "allowed_in": "Raman", "gruneisen_parameter": null, "slope_cm-1_per_GPa": null, "kinetic_energy_and_motion": "W 100%"}, {"frequency_cm-1": 212, "symmetry": "B2g", "allowed_in": "Raman", "gruneisen_parameter": null, "slope_cm-1_per_GPa": null, "kinetic_energy_and_motion": "W 100%"}, {"frequency_cm-1": 357, "symmetry": "A2g", "allowed_in": "neither Raman nor infrared", "gruneisen_parameter": null, "slope_cm-1_per_GPa": null, "kinetic_energy_and_motion": "B 73%, W 27%; stretches W–B"}, {"frequency_cm-1": 404, "symmetry": "A2u", "allowed_in": "infrared", "gruneisen_parameter": null, "slope_cm-1_per_GPa": null, "kinetic_energy_and_motion": "B 97%; stretches W–B"}, {"frequency_cm-1": 569, "symmetry": "Eg", "allowed_in": "Raman", "gruneisen_parameter": null, "slope_cm-1_per_GPa": null, "kinetic_energy_and_motion": "B 98%; stretches W–B"}, {"frequency_cm-1": 590, "symmetry": "Eu", "allowed_in": "infrared", "gruneisen_parameter": null, "slope_cm-1_per_GPa": null, "kinetic_energy_and_motion": "B 96%; stretches W–B"}], "bulk_modulus_GPa": 347, "percent_change_of_axes_for_1_percent_of_volume": {"a": 0.34, "c": 0.32}}, "ground_state": {"method": "r²SCAN", "program": "dft", "energy_above_hull_meV_per_atom": 0, "magnetic_order": "none"}, "notes_on_the_results": {"notes": ["If it's really a metal, free electrons largely hide the infrared lines.", "An imaginary frequency means that in r²SCAN the crystal would distort along that vibration. Moving the atoms along the vibration at 83i cm⁻¹ would lower the space group to I4/m.", "No shift counts as a value, since the structure is unstable as calculated.", "Its harmonic spectrum, by frozen waves, has a mode of 73i cm⁻¹ at Γ, so the crystal may distort at 0 K, and all of this is for the undistorted structure."]}, "run_times": {"this_property": ["r²SCAN relaxation in a fixed cell, 5 runs (6 atoms, 11×11×11 k-mesh): from 4 s (1 step) to 10 s (3 steps) on 16 vCPUs (AMD EPYC), summing to 30 s.", "r²SCAN DFPT Γ-point phonons with their ground state, 3 runs (6 atoms, 11×11×11 k-mesh): 80 s to 2.1 min each on 16 vCPUs, summing to 5.5 min.", "Together these used 96 vCPU-minutes."]}}